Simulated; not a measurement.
{"material": "A free film of tetragonal (P4₂/nmc) ZrO2 with (001) faces, 2 layers of cations thick, with its lattice free, bare", "series": ["A free film of tetragonal (P4₂/nmc) ZrO2 with (001) faces, 2 layers of cations thick, bare. What changes is the strain.", "A free film of tetragonal (P4₂/nmc) ZrO2 with (001) faces, with its lattice free, bare. What changes is the thickness.", "A free film of a compound in the phase tetragonal (P4₂/nmc) with (001) faces, 2 layers of cations thick, with its lattice free, bare. What changes is the compound.", "A free film of ZrO2 with faces that come from the fluorite cube's {100}, 2 layers of cations thick, with its lattice free, bare. What changes is the phase and its face."], "method": "Plane-wave PAW DFT in VASP 6.6.1, with static nuclei and a 600 eV cutoff, on a neutral periodic film of Zr4O8 with 14 Å of vacuum and a dipole correction. It was cut from the crystal's r²SCAN+rVV10 structure (indexed on a cell of 3.595, 3.595 and 5.204 Å at 90.0°, 90.0° and 90.0°), with a face of 5.084 × 5.084 Å at 90.0°. Energies are on a 2×2 k-mesh that is shifted off Γ. Levels are on a 2×2 one with Γ, which can miss a band's edge, and so are HSE06's energies, as differences from r²SCAN+rVV10's. One-shot HSE06 is HSE06's energy and levels on r²SCAN+rVV10's orbitals, without self-consistency. There is no vibrational energy, substrate or electrode. It began as the film that was found at that lattice with the help of the learned potential PET-MAD, whose search is in its own record, and r²SCAN+rVV10 then relaxed its atoms and its face's cell, with steps from PET-MAD. Areas are those before that, and its bonds are compared with the crystal's with that strain undone. Every atom was free, with no symmetry. The other functionals' values are single points on that structure and on its crystal's. By our own marks, a film keeps its phase if at most a twentieth of its middle layers' bonds break, as few are new, and as vectors they lie within 0.3 Å of the crystal's on average, and keep 40% of the differences between their lengths. A bond that moves by over 1.2 Å counts as broken.", "known_errors": ["r²SCAN+rVV10's bare surface energies, as means over Wulff shapes, against 17 measured on oxides, nearly all by calorimetry on powders: 28% off on average (our mark is 25%), and 7 are too large in size; the changes between them are 79% off (mark 50%), and 37 of 49 go the right way. This missed our marks. The measurements disagree too: monoclinic ZrO2 has 3.45 J/m² by its heat of solution (Radha et al., 2009), and 1.93 by that of adsorbing water (Drazin and Castro, 2015).", "r²SCAN+rVV10's shifts of the outer atoms, against 18 from diffraction on TiO2, Al2O3, MgO and ZnO: 64% off on average (our mark is 40%), and 12 are too large in size; 16 of 18 have the right sign. This missed our marks.", "The crystals' ionisation energies in HSE06, one-shot or self-consistent, against 9 from photoemission on oxides and GaN: 7% off on average (our mark is 10%), and 3 are too large in size; the changes between them are 71% off (mark 50%), and 24 of 27 go the right way. This missed our marks.", "A search with twice the effort, from another seed, found a lower form, by over 0.02 J/m², in 0 of 40 bare films that keep their phase. The largest gain was 0.00 J/m², or 0% of their mean surface energy.", "The records give the forms so found, but a film with no such start may have missed as much.", "In PBEsol, Quantum ESPRESSO's energies for each area differ from VASP's by 1.1% on average, in 82 of our bare films.", "On average over the 319 of our bare ZrO2 films that had both, one-shot HSE06 differs from self-consistent HSE06 by 0.2% in the energy for each area, +0.05 eV (+0.6%) in the ionisation energy and +0.12 eV (+2.4%) in the gap."], "thickness_at_the_crystal's_density_nm": 0.52, "energies": {"about": "The film's energy over that of its crystal, for the area of its two faces, so it's their mean.", "surface_energy_J_per_m2": {"r²SCAN+rVV10": 0.983, "r²SCAN": 0.749, "PBEsol": 0.696, "LDA": 0.962, "one-shot HSE06": 0.588, "HSE06": 0.592, "spread_as_percent_of_the_main_value": 40}, "the_compound's_usual_phase": "monoclinic (P2₁/c)", "the_film's_energy_over_that_phase's_crystal_meV_per_cation": {"r²SCAN+rVV10": 853.5, "r²SCAN": 683.8, "PBEsol": 639.7, "LDA": 831.0, "one-shot HSE06": 570.5, "HSE06": 573.1}, "its_own_crystal's_part_of_that_meV_per_cation": {"r²SCAN+rVV10": 60.9, "r²SCAN": 79.8, "PBEsol": 78.7, "LDA": 54.7, "one-shot HSE06": 96.6, "HSE06": 95.3}}, "r²SCAN+rVV10_stress": {"principal_strains_percent": [9.64, -8.48], "energy_gained_by_freeing_the_lattice_meV_per_cation": 438.5}, "levels_eV": {"the_top's_vacuum_over_the_bottom's": {"r²SCAN+rVV10": 0.0, "r²SCAN": 0.0, "PBEsol": 0.0, "LDA": 0.0, "HSE06": 0.0}, "about_the_edges": "Against the vacuum beside each face. The film's own edges are its last filled and first empty levels, wherever in the film they lie. The crystal's edges are those of the bulk, placed by the mean potential at the middle layers' cations, so they leave out surface states and confinement.", "the_film's_own_edges": {"r²SCAN+rVV10": {"top": {"ionisation_energy": 8.59, "electron_affinity": 3.51}, "bottom": {"ionisation_energy": 8.59, "electron_affinity": 3.51}, "gap": 5.08}, "one-shot HSE06": {"top": {"ionisation_energy": 9.37, "electron_affinity": 3.03}, "bottom": {"ionisation_energy": 9.37, "electron_affinity": 3.03}, "gap": 6.34}, "HSE06": {"top": {"ionisation_energy": 9.37, "electron_affinity": 3.15}, "bottom": {"ionisation_energy": 9.37, "electron_affinity": 3.15}, "gap": 6.22}}, "the_crystal's_edges": {"r²SCAN+rVV10": {"top": {"ionisation_energy": 7.9, "electron_affinity": 3.32}, "bottom": {"ionisation_energy": 7.9, "electron_affinity": 3.32}, "gap": 4.58}, "one-shot HSE06": {"top": {"ionisation_energy": 8.63, "electron_affinity": 2.83}, "bottom": {"ionisation_energy": 8.63, "electron_affinity": 2.83}, "gap": 5.8}, "HSE06": {"top": {"ionisation_energy": 8.66, "electron_affinity": 2.95}, "bottom": {"ionisation_energy": 8.66, "electron_affinity": 2.95}, "gap": 5.71}}}, "r²SCAN+rVV10_structure": {"about": "Coordinations are Hoppe's effective ones, with their weighted bond lengths. An anion's charge is Bader's, with its hydrogens'. A face's anions are those down to 1.2 Å under its outer layer of cations.", "space_group_within_0.05_A": "Pmmn", "its_cut_leaves_two_like_faces": true, "the_crystal": {"coordination": 6.7, "bond_A": 2.156, "bader_charge_e": 2.69, "anions": ["8 O on 4 cations at 2.23 Å, -1.34 e"]}, "layers_of_cations_from_the_top": {"coordination": [4.9, 4.9], "bond_A": [2.057, 2.057], "bader_charge_e": [2.61, 2.61]}, "spacings_between_them_A": [2.415], "their_changes_from_the_crystal's_percent": [-7.2], "each_face's_anions_and_any_foreign_ones_inside": {"top": ["2 O on 2 cations at 1.96 Å, -1.23 e", "2 O on 4 cations at 2.23 Å, -1.38 e"], "bottom": ["2 O on 2 cations at 1.96 Å, -1.23 e", "2 O on 4 cations at 2.23 Å, -1.38 e"]}, "cell_A": [[5.113, 0.461, 0.0], [0.461, 5.113, 0.0], [0.0, 0.0, 18.6]], "fractional_positions": {"O": "0.7505 0.2501 0.6223; 0.2504 0.7501 0.6223; 0.7504 0.7500 0.5258; 0.2504 0.2500 0.5258; 0.2504 0.7499 0.4742; 0.7504 0.2499 0.4742; 0.2503 0.2497 0.3777; 0.7503 0.7497 0.3777", "Zr": "0.5003 0.5000 0.5649; 0.0003 0.0001 0.5649; 0.5005 0.9998 0.4351; 0.0005 0.4999 0.4351"}}, "run_times": ["a crystal's r²SCAN+rVV10 relaxation in VASP, with steps from PET-MAD, 10 runs (12 to 24 atoms): 274 to 1,537 s each on 16 vCPUs (AMD EPYC, Intel Xeon).", "a search of the faces with the learned potential PET-MAD, 2 runs (12 atoms): 116 to 153 s each on 16 vCPUs (AMD EPYC, Intel Xeon).", "a film's r²SCAN+rVV10 relaxation in VASP, with steps from PET-MAD, 2 runs (12 atoms): 187 to 592 s each on 8 vCPUs (AMD EPYC).", "a film's single points in VASP, in r²SCAN+rVV10, r²SCAN, PBEsol and the LDA, with Bader's charges by critic2 (12 atoms): 289 s on 8 vCPUs (AMD EPYC).", "a film's one-shot HSE06 single point in VASP, after one in r²SCAN+rVV10 (12 atoms): 93 s on 16 vCPUs (Intel Xeon).", "a film's HSE06 single point in VASP, after one in r²SCAN+rVV10 (12 atoms): 251 s on 16 vCPUs (Intel Xeon).", "a crystal's single points in VASP, in r²SCAN+rVV10, r²SCAN, PBEsol and the LDA, with Bader's charges by critic2 (12 atoms): 151 s on 8 vCPUs (AMD EPYC).", "a crystal's one-shot HSE06 single point in VASP, after one in r²SCAN+rVV10, 3 runs (12 atoms): 97 to 197 s each on 8 vCPUs (AMD EPYC).", "a crystal's HSE06 single point in VASP, after one in r²SCAN+rVV10 (12 atoms): 714 s on 16 vCPUs (AMD EPYC).", "a crystal's single points in VASP, in r²SCAN+rVV10, r²SCAN, PBEsol and the LDA, with Bader's charges by critic2, 2 runs (12 atoms): 155 to 179 s each on 16 vCPUs (AMD EPYC).", "a crystal's HSE06 single point in VASP, after one in r²SCAN+rVV10, 2 runs (12 atoms): 952 to 1,148 s each on 32 vCPUs (AMD EPYC).", "a crystal's r²SCAN+rVV10 relaxation in VASP, with steps from PET-MAD, 2 runs (12 atoms): 330 to 446 s each on 8 vCPUs (Intel Xeon)."]}